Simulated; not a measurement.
{"formula": "Fr2Hg3I8", "space_group": "Cm", "property": "electric field gradients and quadrupole couplings", "method": {"name": "r²SCAN+rVV10", "program": "dft", "known_error": "These runs use's own PAW data, which differ from the ground state's."}, "notes": ["The gradients are for atoms at rest. Vzz is the tensor's principal value of largest size. A coupling is the size of eQVzz/h, for the isotope's tabulated quadrupole moment Q (Stone, IAEA, INDC(NDS)-0833, 2021). A site's number counts its element's sites in the structure's order.", "Spin–orbit coupling is left out, which can move the gradients at and beside Hg and I. In our tests it moved some heavy elements' by next to nothing, and Bi's in Bi₂Se₃ by over half.", "The remaining notes are on the crystal's structure and ground state.", "Nearly all the compounds of Fr from which the hull is built are copies of like elements' compounds, so a missing competing phase is likelier than usual.", "The gap of a halide in r²SCAN+rVV10 is typically 25 to 35% too narrow, by our tests.", "With spin–orbit coupling a gap in r²SCAN+rVV10 is usually too narrow, so it needn't be nearer the real one than the gap without."], "caution": "Some of these results are doubtful; see the notes after them.", "structure": {"cell": {"a": 7.395, "b": 22.004, "c": 7.645, "beta": 109.9}, "sites": [["Fr", "4b", 0, 0.1258, 0], ["Hg", "2a", 0.2719, 0, 0.5877], ["Hg", "4b", 0.3928, 0.1951, 0.6536], ["I", "2a", 0.3722, 0, 0.965], ["I", "2a", 0.9137, 0, 0.3268], ["I", "4b", 0.5044, 0.0954, 0.4863], ["I", "4b", 0.4786, 0.3068, 0.5004], ["I", "4b", 0.5138, 0.1958, 1.033]], "relaxed_in": "r²SCAN+rVV10", "starting_structure": "a guess, made by putting other elements into another crystal's structure, with its cell estimated from like compounds, by learned potentials and a fit to DFT's volumes"}, "values": {"sites": {"Fr": {"Vzz_1e21_V_per_m2": 10.3, "asymmetry": 0.13}, "Hg1": {"Vzz_1e21_V_per_m2": -25.5, "asymmetry": 0.67, "Vzz_axis": "at 25° to its shortest bond (to I)", "isotope": "201Hg", "quadrupole_coupling_size_MHz": 239, "highest_NQR_line_MHz": 128}, "Hg2": {"Vzz_1e21_V_per_m2": -14.4, "asymmetry": 0.66, "Vzz_axis": "at 14° to its shortest bond (to I)", "isotope": "201Hg", "quadrupole_coupling_size_MHz": 134, "highest_NQR_line_MHz": 72.0}, "I1": {"Vzz_1e21_V_per_m2": 59.1, "asymmetry": 0.1, "isotope": "127I", "quadrupole_coupling_size_MHz": 983, "highest_NQR_line_MHz": 294}, "I2": {"Vzz_1e21_V_per_m2": 59.6, "asymmetry": 0.02, "isotope": "127I", "quadrupole_coupling_size_MHz": 992, "highest_NQR_line_MHz": 298}, "I3": {"Vzz_1e21_V_per_m2": -37.3, "asymmetry": 0.91, "isotope": "127I", "quadrupole_coupling_size_MHz": 620, "highest_NQR_line_MHz": 167}, "I4": {"Vzz_1e21_V_per_m2": -37.6, "asymmetry": 0.45, "isotope": "127I", "quadrupole_coupling_size_MHz": 626, "highest_NQR_line_MHz": 181}, "I5": {"Vzz_1e21_V_per_m2": 59.9, "asymmetry": 0.04, "isotope": "127I", "quadrupole_coupling_size_MHz": 997, "highest_NQR_line_MHz": 299}}}, "ground_state": {"method": "r²SCAN+rVV10", "program": "dft", "energy_above_hull_meV_per_atom": 1, "magnetic_order": "none"}, "notes_on_the_results": {"notes": ["We haven't compared a gradient at Fr, Hg1 and Hg2 with measurement, so the known error doesn't cover it.", "Where the asymmetry is near 1, Vzz's sign and axis say little.", "The remaining notes are on the crystal's structure and ground state.", "The crystal's relaxation moved far from the starting structure."]}, "run_times": {"this_property": ["r²SCAN+rVV10 single point with electric field gradients (13 atoms, 75 k-points): 54 s on 4 vCPUs (Intel Xeon)."]}}